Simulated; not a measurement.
{"formula": "C13H11BrN2O3S", "space_group": "P2_1", "property": "spin–orbit splittings at the band edges", "method": {"name": "r²SCAN with spin–orbit coupling", "program": "dft", "known_error": "In our tests on 11 semiconductors with no atom heavier than tellurium, r²SCAN's split-off energies were typically 5% under the measured ones (in Carrier and Wei, arXiv:cond-mat/0403409), while its gaps are usually too narrow, and its spin splittings have had only one test against measurement (Sakano et al., arXiv:1205.3005)."}, "notes": ["The bands, and so the gap, were made self-consistent with spin–orbit coupling, with no atom moved.", "Coordinates of k are in the reciprocal axes of the conventional cell.", "The remaining notes are on the crystal's structure and ground state.", "In a crystal of molecules, the gap in r²SCAN+rVV10 was typically 35 to 45% narrower than by G₀W₀ in our tests."], "structure": {"cell": {"a": 6.07, "b": 4.454, "c": 23.4, "beta": 93.93}, "sites": [["C", "2a", -0.0035, 0, 0.1686], ["C", "2a", 0.029, 0.9624, 0.7129], ["C", "2a", 0.0505, 0.2004, 0.3767], ["C", "2a", 0.0835, 0.2862, 0.7918], ["C", "2a", 0.077, 0.8348, 0.9112], ["C", "2a", 0.1167, 0.3889, 0.334], ["C", "2a", 0.1405, 0.437, 0.0938], ["C", "2a", 0.1499, 0.6207, 0.8744], ["C", "2a", 0.1622, 0.5821, 0.6278], ["C", "2a", 0.2188, 0.0988, 0.1734], ["C", "2a", 0.24, 0.8332, 0.7177], ["C", "2a", 0.2866, 0.3202, 0.1361], ["C", "2a", 0.3062, 0.6444, 0.6752], ["H", "2a", 0.1612, 0.1494, 0.4137], ["H", "2a", 0.1947, 0.6077, 0.0649], ["H", "2a", 0.2609, 0.2418, 0.7956], ["H", "2a", 0.2044, 0.6923, 0.4995], ["H", "2a", 0.2793, 0.4902, 0.3376], ["H", "2a", 0.3184, 0.5396, 0.8784], ["H", "2a", 0.2751, 0.8335, 0.2356], ["H", "2a", 0.3539, 0.8738, 0.7545], ["H", "2a", 0.4547, 0.4027, 0.1409], ["H", "2a", 0.4471, 0.7613, 0.5369], ["H", "2a", 0.4694, 0.5451, 0.6786], ["O", "2a", 0.0806, 0.2014, 0.544], ["O", "2a", 0.3627, 0.9846, 0.2133], ["O", "2a", 0.4562, 0.2153, 0.5939], ["N", "2a", 0.0484, 0.6639, 0.2472], ["N", "2a", 0.3372, 0.6009, 0.5225], ["S", "2a", 0.2611, 0.3707, 0.5713], ["Br", "2a", 0.2771, 1.0013, 0.9688]], "relaxed_in": "r²SCAN+rVV10", "starting_structure": "a measured one from the Crystallography Open Database"}, "values": {"r²SCAN_gap_without_the_coupling_eV": 2.29, "r²SCAN_gap_with_the_coupling_eV": 2.29, "valence_top_at": "zone-boundary point k = (0.5, 0.5, −0.5)", "conduction_bottom_at": "zone-boundary point k = (0.5, 0.5, −0.5)", "valence_spin_splitting_meV": 0, "conduction_spin_splitting_meV": 0}, "ground_state": {"method": "r²SCAN+rVV10", "program": "dft", "energy_above_hull_meV_per_atom": 279, "magnetic_order": "none"}, "notes_on_the_results": {"notes": ["Without the coupling, neither edge is a threefold level that lies clear of the other bands, so no split-off energy is given.", "Spins at the valence edge: the band's two branches lie within 1 meV of each other. At the zone-boundary point k = (0.5, 0.5, −0.5) the level is fourfold, or nearly, so no one linear coefficient describes it.", "Spins at the conduction edge: the band's two branches lie within 1 meV of each other. At the zone-boundary point k = (0.5, 0.5, −0.5) the level is fourfold, or nearly, so no one linear coefficient describes it."]}, "run_times": {"this_property": ["r²SCAN single point, 2 runs (62 atoms): 15 s (18 k-points) and 25 s (60 k-points) on 16 vCPUs (Intel Xeon).", "r²SCAN single point with band energies, 2 runs (62 atoms, 18 k-points): 24 s (bands at 13 k-points) and 47 s (bands at 52 k-points) on 16 vCPUs (Intel Xeon).", "r²SCAN+SOC single point with band energies (62 atoms, 18 k-points, with a search for the band edges over many further k-points): 3.0 min on 16 vCPUs (Intel Xeon).", "Together these used 77 vCPU-minutes."]}}